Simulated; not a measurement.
{"formula": "Mg2CrTa2O8", "space_group": "P-1", "property": "band gap", "method": {"name": "HSE06, without phonons or spin–orbit coupling, but for the values that name the coupling", "program": "dft", "known_error": "In our tests on 44 magnetic insulators of 3d metals, HSE06 missed the measured gap, mostly an edge of absorption, by 0.7 eV on average, and was usually too wide."}, "notes": ["HSE06's band edges were sought on its k-mesh, at points where the ground state's bands lie at or near their edges, and where its own levels pointed to a narrower gap. So a place that symmetry doesn't fix is usually taken from those bands, and is only rough.", "Excitations within a partly filled d shell can absorb light far below this gap.", "That is with the moments along c, and is only an estimate, since a magnet's band edges may be other states in the two methods.", "Coordinates of k are in the reciprocal axes of the conventional cell.", "The remaining notes are on the crystal's structure and ground state.", "r²SCAN+U can choose the wrong magnetic order, or give one to a crystal that really has none."], "caution": "The crystal's structure or ground state is in some doubt; see the notes after the results.", "structure": {"cell": {"a": 5.139, "b": 6.006, "c": 9.937, "alpha": 104.87, "beta": 90.91, "gamma": 91.08}, "sites": [["Mg", "2i", 0.2444, 0.3703, 0.4575], ["Mg", "2i", 0.2527, 0.9142, 0.5452], ["Cr", "2i", 0.2512, 0.1453, 0.9976], ["Ta", "2i", 0.2401, 0.7943, 0.2372], ["Ta", "2i", 0.2644, 0.5321, 0.7645], ["O", "2i", 0.0476, 0.2013, 0.6226], ["O", "2i", 0.0648, 0.4916, 0.1487], ["O", "2i", 0.0858, 0.9503, 0.1194], ["O", "2i", 0.1234, 0.6553, 0.6166], ["O", "2i", 0.379, 0.0535, 0.3841], ["O", "2i", 0.429, 0.782, 0.8795], ["O", "2i", 0.4262, 0.2915, 0.8518], ["O", "2i", 0.4494, 0.5915, 0.3738]], "relaxed_in": "r²SCAN+U (U = 1 eV on Cr)", "starting_structure": "a calculated one from the Materials Project"}, "values": {"band_gap_eV": 2.82, "gap_type": "indirect, but nearly direct", "valence_top_at": "near k = (−0.12, 0.1, 0.3)", "conduction_bottom_at": "near k = (0.49, 0.1, −0.14)", "least_direct_gap_eV": 2.84, "least_direct_gap_at": "near k = (0.49, 0.1, −0.14)", "band_gap_with_spin_orbit_eV": 2.81, "sizes_of_the_largest_moments_within_atomic_spheres_μB": {"Cr": 3.09}}, "ground_state": {"method": "r²SCAN+U", "program": "dft", "energy_above_hull_meV_per_atom": 63, "band_gap_eV": 1.51, "band_gap_with_spin_orbit_eV": 1.5, "magnetic_order": "antiferromagnetic"}, "notes_on_the_results": {"notes": ["The gap with spin–orbit coupling is HSE06's, less the 0.01 eV that the coupling takes from the gap in r²SCAN+U on this structure.", "The remaining notes are on the crystal's structure and ground state.", "The lowest calculated mixture of competing phases rests on the fitted energy of Cr, with which that metal's compounds are usually off by 0.1 eV for each of its atoms, and seldom by over 0.3. Alloys and other metal-rich compounds of Cr are left out in r²SCAN+U, and one of them might lower the mixture."]}, "run_times": {"this_property": ["HSE06 single point with band energies (26 atoms, 24 k-points, bands at 6 k-points, spin-polarised): 4.1 min on 16 vCPUs (Intel Xeon)."]}}